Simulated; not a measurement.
{"formula": "LaNi5", "space_group": "P6/mmm", "property": "surface energy and work function", "of": {"face": "(1 0 -1 1)", "terminations": ["Ni, with Ni at 0.48 Å and Ni at 0.97 Å beneath it as cut", "LaNi2, with Ni at 0.97 Å beneath it as cut"]}, "method": {"name": "r²SCAN on a slab", "program": "dft", "known_error": "In our r²SCAN tests on four faces of Fe and Ni, work functions were 0.25 to 1.0 eV too low, and Fe's mean surface energy matched measurement; other magnets' are untested."}, "notes": ["The slab was started in the crystal's magnetic order, and no other was tried at the face.", "The surface stress is rough: in our test on one face of a metal, it went from 0.8 to 1.9 N/m with the mesh and the thickness.", "The moments are sizes, for each element's outermost atoms, however deep those lie. Each is within a sphere whose radius is about 0.4 of its atom's shortest bond, so a change in that bond at the face changes the value by that alone.", "The cut breaks 31.1 La–Ni (2.86 to 3.17 Å), 31.1 Ni–Ni (2.43 to 2.86 Å) and 3.5 La–La (3.94 Å) bonds per nm², for the two new faces together.", "The slab's two sides differ, so its energy and stress are their means, and any pair of numbers is in the order of the terminations.", "The slab is bare and stoichiometric. A learned potential (PET-OMat) chose its cut and starting positions, from which r²SCAN relaxed it, with its middle held. A reconstruction may have been missed, and no other thickness was tried.", "The remaining notes are on the crystal's structure and ground state.", "r²SCAN can give a metal moments that are too large, or that the real one lacks, and can choose the wrong order."], "values": {"mean_surface_energy_J_per_m2": 1.95, "work_function_eV": [4.25, 3.18], "mean_tensile_surface_stress_averaged_over_directions_N_per_m": 1.8, "outer_atoms_move_out_from_slab_middle_A": [{"Ni": -0.16}, {"La": -0.03, "Ni": -0.15}], "moment_within_spheres_of_topmost_atoms_μB": [{"Ni": 0.62}, {"Ni": 0.56}], "their_moment_within_spheres_in_the_crystal_μB": [{"Ni": 0.39}, {"Ni": 0.49}]}, "measured": ["Measured on Ni5La (phase not stated): work function 3.47 eV (1200 to 1450 K, thermionic, at maximum emission current, thermionic emission)."], "structure": {"cell": {"a": 4.96, "c": 3.938}, "sites": [["La", "1a", 0, 0, 0], ["Ni", "2c", "1/3", "2/3", 0], ["Ni", "3g", 0.5, 0, 0.5]], "relaxed_in": "r²SCAN", "starting_structure": "a measured one from the Crystallography Open Database", "slab": {"atoms": 24, "thickness_A": 11.6, "surface_cell": {"a": 4.96, "b": 6.33, "gamma": 66.9}}}, "ground_state": {"method": "r²SCAN", "program": "dft", "energy_above_hull_meV_per_atom": 0, "magnetic_order": "ferromagnetic"}, "notes_on_the_results": {"notes": ["Another cut of this face gives 1.93 J/m², as the mean of its two sides.", "Another cut of this face gives 1.95 J/m²."]}, "run_times": {"this_property": ["The learned potential PET-OMat, first guess at the structure, which DFT may not use (6 atoms): 8 s on 4 vCPUs (AMD EPYC).", "The learned potential PET-OMat, screening and relaxations of candidate slabs, 3 runs (at most 96 atoms): from 46 s (1 face) to 3.2 min (12 faces) on 16 vCPUs (AMD EPYC), summing to 4.8 min.", "r²SCAN relaxation in a fixed cell, 2 runs (spin-polarised, cell with vacuum, 5 steps): 6 s (18 atoms, 80 k-points) and 14 s (48 atoms, 24 k-points) on one H100 GPU.", "r²SCAN relaxation in a fixed cell (18 atoms, 64 k-points, spin-polarised, cell with vacuum, 4 steps): 38 s on 4 vCPUs (AMD EPYC 9R45).", "r²SCAN relaxation in a fixed cell, 2 runs (spin-polarised, cell with vacuum): 3.4 min (24 atoms, 64 k-points, 5 steps) and 4.5 min (48 atoms, 24 k-points, 4 steps) on 16 vCPUs (AMD EPYC).", "r²SCAN single point, 4 runs (spin-polarised): from 43 s (6 atoms, 2,057 k-points) to 2.9 min (18 atoms, 154 k-points, cell with vacuum) on 4 vCPUs, summing to 6.2 min.", "r²SCAN single point, 4 runs (spin-polarised): from 41 s (6 atoms, 2,783 k-points) to 4.9 min (48 atoms, 54 k-points, cell with vacuum) on 16 vCPUs, summing to 11 min.", "r²SCAN single point (48 atoms, 54 k-points, spin-polarised, cell with vacuum): 11 min on 32 vCPUs (Intel Xeon).", "Together these used 12 vCPU-hours and 20 s of an H100.", "These runs were for 5 cuts of its faces together."]}}